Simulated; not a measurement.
{"material": "amorphous Si₄O₅N₂", "defect": "Te in place of Si", "method": "These results are calculated by density functional theory, in the hybrid HSE06 unless a key names another functional. The film is modelled by 6 periodic cells, with no surface, which were chosen from 32 for a low energy, a wide gap and few dangling bonds. First learned NEP potentials quenched them from the melt at about 4 K/ps and a chosen density, with springs against gas molecules, and the learned PET-MAD-S 1.6 annealed those. r²SCAN then aged each by keeping whichever of over 100 local disturbances lowered it, and r²SCAN+rVV10 relaxed it to zero stress. Plain r²SCAN then relaxed its atoms once more. Each site is a random Si atom of a cell. The film only relaxes about the defect, and isn't melted or annealed with it, so an impurity that was there during growth may be bonded otherwise. Our plane-wave PAW DFT code relaxed each charge at fixed volume and spin, first in r²SCAN (500 eV) from distorted starts and from the neighbouring charges' structures, and then in HSE06 (450 eV) from the best of those, at the k-point (¼, ¼, ¼), with Γ too for the band edges. Spin–orbit coupling and zero-point motion are left out. Charged cells have Kumagai and Oba's correction, and vertical levels that of Gake et al., both in our own code, with the film's dielectric constants from perturbation theory in r²SCAN, at Γ in one to three of its cells.", "known_error": "In our tests, mostly on vacancies, H and main-group guests in oxides and nitrides, a site's thermodynamic level in HSE06 moved by 0.05 eV in VASP at the same structures (root mean square), by 0.2 in a cell four times as large, and by 0.2 with 60% more starts, which moved a mean of six sites by 0.1. Most hardly moved, and a few by 1 eV or more. Those starts moved HSE06's vertical levels by 0.4 eV, and formation energies in both HSE06 and r²SCAN by 0.2, apart from two sites in Si₃N₄. Where we compared them, HSE06's gaps of such cells lay from about 1.5 eV under measured ones (SiO₂ and AlN) to about 1 over (Nb₂O₅), so whether a level near an edge is in a real film's gap isn't settled.", "check_against_measurements": "We found no measured level of an identified defect in an amorphous nitride. In HSE06, eleven vertical levels in amorphous oxides were 0.9 eV from measured absorption, photoemission and detrapping energies (root mean square), which misses our bar of 0.6, though an absorption also has the attraction that these leave out. The error in a change was 1.2 eV, against 2.1 for predicting none. HSE06's thermodynamic levels in two silicate glasses failed against redox potentials in melts: under 80% of pairs were in order, and changes were worse than predicting none. A melt compensates each charge and these cells don't, and the errors follow the defect's charge, by about 1 eV for each unit.", "warnings": ["Some of these results are doubtful; see the notes after them."], "definitions": "A level is the Fermi level at which two relaxed charges are equal in energy, whatever barrier lies between them. A vertical level keeps the atoms of its first charge, and has no attraction between electron and hole. Each method's edges are its own highest filled and lowest empty levels of the same cell with nothing added. They can be tail states, and they and the film's own traps can lie on the miscoordinated atoms that a fast quench leaves. U is the level at which a charge gains an electron less that at which it loses one. It is given only at sites where every carrier is on or beside the defect, and the spin on the Te changes in both steps with no bond between anions made or broken, so its mean needn't be the difference of the mean levels. A carrier counts as spread if under about half of it lies in a sphere of 15 atoms' volume. So small a cell can't hold a shallow, hydrogen-like state. A state with no unpaired electron is spin-restricted. Each method has its own state of each charge, which is the lowest that it found, except that one with a spread carrier has to be 0.7 eV lower to count, and one with a carrier trapped elsewhere 0.5 eV. Charges that weren't tried can be lower, as the film itself can trap further carriers. A bond is any contact within 0.45 Å of the covalent radii's sum that no third atom bridges at over 80°. Formation energies have the Fermi level at the method's own valence edge, and exchange atoms with trigonal Te and Si. They leave out what the glass itself gained, where undoing the defect shows a gain. If the Te held all the change, its formal valence would be the charge plus 4. An atom's spin or share is that in its Voronoi cell.", "charges_tried": ["+2", "+1", "0", "−1"], "site": "6 of 6", "place_angstrom": [2.87, 3.36, 8.21], "bonds_of_the_Si_that_was_there_in_r2scan": "O at 1.62, O at 1.63, O at 1.64, N at 1.73 Å", "the_host_cells_atoms_by_number_of_bonds_in_r2scan": {"N": {"2": 1, "3": 19}, "O": {"2": 50}, "Si": {"3": 1, "4": 39}}, "structure_before_relaxing_made_from_the_r2scan_host": {"lattice_angstrom": [[11.639, 0.125, -0.219], [0.125, 11.409, -0.137], [-0.219, -0.137, 11.221]], "positions_angstrom": {"N1": [8.12, 10.41, 4.03], "N2": [9.36, 0.56, 6.52], "N3": [5.11, 6.68, 9.82], "N4": [4.92, 9.62, 1.82], "N5": [10.39, 4.58, 4.05], "N6": [7.69, 3.04, 0.42], "N7": [8.94, 5.2, 1.93], "N8": [-0.1, 7.8, 9.24], "N9": [3.77, 2.01, 8.81], "N10": [6.03, 2.82, 7.15], "N11": [2.62, 10.43, 1.35], "N12": [6.72, 1.04, 2.52], "N13": [0.15, 7.5, 0.45], "N14": [10.82, 1.34, 8.37], "N15": [5.14, 2.8, 1.83], "N16": [5.77, 8.65, 4.25], "N17": [9.09, 8.79, 10.3], "N18": [6.52, 9.17, 8.76], "N19": [7.24, 10.09, 6.27], "N20": [10.32, 3.21, 6.05], "O21": [1.63, 0.79, 9.92], "O22": [9.0, 10.52, 8.47], "O23": [10.14, 2.74, 1.54], "O24": [1.78, 6.83, 2.58], "O25": [3.99, 0.15, 11.02], "O26": [11.39, 1.98, 3.76], "O27": [6.8, 8.66, 0.02], "O28": [10.94, 6.97, 2.81], "O29": [6.47, 1.94, 9.36], "O30": [1.51, 8.33, 7.02], "O31": [6.81, 4.61, 9.1], "O32": [7.72, 3.83, 5.15], "O33": [6.71, 7.11, 2.31], "O34": [9.65, 4.24, 10.77], "O35": [1.25, 3.5, 5.06], "O36": [3.26, 4.7, 9.05], "O37": [4.26, 7.05, 2.67], "O38": [3.21, 3.71, 6.64], "O39": [8.88, 7.87, 1.41], "O40": [0.13, 2.66, 10.81], "O41": [3.54, 6.96, 7.78], "O42": [3.2, 2.75, 0.05], "O43": [8.24, 10.43, 1.23], "O44": [1.72, 5.82, 6.23], "O45": [9.09, 5.71, 6.29], "O46": [4.17, 9.08, 10.32], "O47": [1.31, 2.94, 8.44], "O48": [11.62, 4.85, 1.42], "O49": [5.34, 0.11, 7.84], "O50": [7.44, 6.06, 0.03], "O51": [4.67, 9.39, 6.62], "O52": [8.29, 7.85, 5.11], "O53": [3.16, 5.06, 4.18], "O54": [0.12, 10.09, -0.1], "O55": [5.31, 2.63, 4.48], "O56": [4.01, 0.62, 3.23], "O57": [0.45, 9.22, 2.4], "O58": [0.14, 0.42, 1.9], "O59": [3.25, 4.86, 1.61], "O60": [8.62, 7.87, 7.78], "O61": [3.39, 7.6, 5.29], "O62": [9.38, 0.69, 2.84], "O63": [10.71, 7.83, 6.32], "O64": [7.2, 1.27, 5.3], "O65": [5.22, 4.52, -0.13], "O66": [11.38, 10.12, 7.49], "O67": [0.38, 5.12, 10.25], "O68": [3.37, 9.87, 4.19], "O69": [2.34, 6.84, 10.17], "O70": [8.63, 2.96, 8.0], "Si71": [11.46, 4.39, -0.17], "Si72": [0.51, 1.89, 9.44], "Si73": [4.17, 3.78, 0.84], "Si74": [3.1, 5.95, 2.8], "Si75": [10.68, 1.49, 2.4], "Si76": [2.38, 4.53, 5.5], "Si77": [6.56, 2.73, 5.54], "Si78": [10.83, 8.68, 10.42], "Si79": [4.06, 10.2, 0.36], "Si80": [3.13, 1.33, 10.28], "Si81": [7.97, 6.51, 1.48], "Si82": [9.78, 2.12, 7.2], "Si83": [5.96, 10.03, 7.37], "Si84": [7.32, 9.12, 4.83], "Si85": [7.12, 3.17, 8.47], "Si86": [9.25, 4.4, 5.37], "Si87": [10.52, 5.41, 2.57], "Si88": [3.54, 6.28, 9.24], "Si89": [11.34, 3.29, 4.67], "Si90": [5.46, 8.11, 2.62], "Si91": [0.43, 7.6, 2.13], "Si92": [8.14, 11.36, 5.52], "Si93": [6.05, 5.34, 10.33], "Si94": [9.06, 3.79, 0.85], "Si95": [4.32, 8.9, 5.12], "Si96": [8.29, 9.09, 8.79], "Si97": [2.52, 7.18, 6.57], "Si98": [8.32, 9.03, 0.45], "Si99": [0.73, 6.69, 10.3], "Si100": [0.03, 8.41, 7.64], "Si101": [8.13, 11.3, 2.59], "Si102": [9.18, 7.32, 6.36], "Si103": [0.88, 10.41, 1.33], "Si104": [5.59, 8.34, 9.97], "Si105": [10.26, 11.23, 7.73], "Si106": [6.69, 2.3, 1.39], "Si107": [5.2, 1.7, 3.16], "Si108": [5.31, 1.65, 8.22], "Si109": [3.7, 10.49, 2.74], "Te110": [2.87, 3.36, 8.21]}}, "gap_in_hse06_ev": 5.7, "gap_in_r2scan_ev": 4.69, "levels": [{"charges": "+2/+1", "above_valence_edge_in_hse06_ev": -0.19, "below_conduction_edge_in_hse06_ev": 5.89, "above_valence_edge_in_r2scan_ev": -0.96, "notes_on_hse06": ["Here it lies below the valence edge, so charge +2 is at best metastable."]}, {"charges": "+1/0", "above_valence_edge_in_hse06_ev": 0.61, "below_conduction_edge_in_hse06_ev": 5.09, "above_valence_edge_in_r2scan_ev": -0.04}, {"charges": "0/−1", "above_valence_edge_in_hse06_ev": 4.39, "below_conduction_edge_in_hse06_ev": 1.31, "above_valence_edge_in_r2scan_ev": 3.63}], "vertical_levels": [{"from_charge": "+2", "to_charge": "+1", "above_valence_edge_in_hse06_ev": 1.57, "below_conduction_edge_in_hse06_ev": 4.13}, {"from_charge": "+1", "to_charge": "0", "above_valence_edge_in_hse06_ev": 1.93, "below_conduction_edge_in_hse06_ev": 3.77}, {"from_charge": "0", "to_charge": "+1", "above_valence_edge_in_hse06_ev": -0.38, "below_conduction_edge_in_hse06_ev": 6.08, "notes_on_hse06": ["Here it lies within the valence band."]}, {"from_charge": "0", "to_charge": "−1", "above_valence_edge_in_hse06_ev": 5.93, "below_conduction_edge_in_hse06_ev": -0.23, "notes_on_hse06": ["Here it lies within the conduction band."]}, {"from_charge": "−1", "to_charge": "0", "above_valence_edge_in_hse06_ev": 2.81, "below_conduction_edge_in_hse06_ev": 2.89}], "u_by_charge_in_hse06_ev": {"+1": 0.79, "0": 3.78}, "states_in_hse06": [{"charge": "+2", "unpaired_electrons": 0, "formation_energy_in_r2scan_ev": 8.02, "correction_included_in_hse06_ev": 1.74, "bonds_of_the_added_Te": "O at 1.80, O at 1.82, O at 1.83, N at 1.88 Å", "other_minima": [{"uncorrected_energy_over_this_in_hse06_ev": 0.22, "unpaired_electrons": 2, "carriers": "some trapped elsewhere in the film"}], "unpaired_electrons_tried_in_either_method": [0, 2], "starts": {"HSE06": 2, "r²SCAN": 16}, "largest_force_ev_per_angstrom": 0.008, "relaxed_positions_of_atoms_that_moved_over_0.15_angstrom": {"N9": [3.8, 1.82, 8.78], "O35": [1.2, 3.48, 5.25], "O38": [3.37, 3.8, 6.44], "O47": [1.13, 2.93, 8.35], "O53": [3.01, 5.08, 4.06], "Si72": [0.38, 1.82, 9.51], "Si76": [2.28, 4.62, 5.38], "Si88": [3.56, 6.46, 9.32], "Si108": [5.43, 1.55, 8.19]}}, {"charge": "+1", "unpaired_electrons": 1, "carriers": "on or beside the defect", "lowest_of_the_charges_tried_at_fermi_levels": "below 0.61 eV", "formation_energy_in_r2scan_ev": 7.06, "correction_included_in_hse06_ev": 0.53, "bonds_of_the_added_Te": "O at 1.86, O at 1.89, N at 1.95, O at 2.03 Å", "atoms_with_most_spin": [{"atom": "O38", "spin": 0.38, "from_the_added_atom_angstrom": 2.0, "bonds": "Si at 1.66, Te at 2.03 Å"}, {"atom": "Te110", "spin": 0.27}, {"atom": "N9", "spin": 0.14, "from_the_added_atom_angstrom": 2.0, "bonds": "Si at 1.73, Si at 1.77, Te at 1.95 Å"}, {"atom": "O47", "spin": 0.13, "from_the_added_atom_angstrom": 1.9, "bonds": "Si at 1.68, Te at 1.89 Å"}], "unpaired_electrons_tried_in_either_method": [1], "starts": {"HSE06": 1, "r²SCAN": 15}, "largest_force_ev_per_angstrom": 0.036, "relaxed_positions_of_atoms_that_moved_over_0.15_angstrom": {"N9": [3.84, 1.87, 8.87], "O24": [1.83, 6.99, 2.33], "O35": [1.3, 3.48, 5.28], "O38": [3.59, 4.21, 6.26], "O44": [1.64, 5.92, 6.1], "O47": [1.1, 2.96, 8.51], "O53": [2.91, 5.12, 3.88], "O59": [3.27, 4.93, 1.39], "Si72": [0.4, 1.82, 9.54], "Si74": [3.07, 6.03, 2.55], "Si76": [2.34, 4.7, 5.29], "Te110": [2.86, 3.26, 7.9]}}, {"charge": "0", "unpaired_electrons": 0, "carriers": "on or beside the defect", "lowest_of_the_charges_tried_at_fermi_levels": "above 0.61 eV and below 4.39 eV", "formation_energy_in_r2scan_ev": 7.02, "bonds_of_the_added_Te": "O at 1.92, O at 1.94, N at 2.04, O at 2.12 Å", "unpaired_electrons_tried_in_either_method": [0, 2], "starts": {"HSE06": 1, "r²SCAN": 21}, "largest_force_ev_per_angstrom": 0.014, "relaxed_positions_of_atoms_that_moved_over_0.15_angstrom": {"N9": [3.94, 1.87, 9.0], "O24": [1.88, 7.09, 2.22], "O29": [6.68, 1.93, 9.39], "O35": [1.32, 3.54, 5.27], "O36": [3.3, 4.59, 8.91], "O38": [3.56, 4.51, 6.23], "O44": [1.52, 6.05, 5.98], "O49": [5.5, 0.05, 7.92], "O53": [2.76, 5.15, 3.78], "O57": [0.33, 9.26, 2.32], "O59": [3.3, 4.98, 1.33], "O65": [5.25, 4.36, -0.26], "O69": [2.29, 6.71, 10.11], "Si74": [3.06, 6.06, 2.5], "Si76": [2.33, 4.81, 5.27], "Si108": [5.47, 1.56, 8.37], "Te110": [2.97, 3.13, 7.72]}}, {"charge": "−1", "unpaired_electrons": 1, "carriers": "on or beside the defect", "lowest_of_the_charges_tried_at_fermi_levels": "above 4.39 eV", "formation_energy_in_r2scan_ev": 10.65, "correction_included_in_hse06_ev": 0.18, "bonds_of_the_added_Te": "O at 1.98, O at 2.02, O at 2.23, N at 2.27 Å", "atoms_with_most_spin": [{"atom": "Te110", "spin": 0.57}, {"atom": "N9", "spin": 0.1, "from_the_added_atom_angstrom": 2.3, "bonds": "Si at 1.66, Si at 1.67, Te at 2.27 Å"}], "unpaired_electrons_tried_in_either_method": [1], "starts": {"HSE06": 1, "r²SCAN": 19}, "largest_force_ev_per_angstrom": 0.041, "relaxed_positions_of_atoms_that_moved_over_0.15_angstrom": {"N9": [3.83, 1.84, 8.94], "N13": [0.06, 7.47, 0.34], "N14": [10.7, 1.25, 8.49], "O21": [1.59, 0.7, 10.08], "O24": [1.92, 7.16, 2.1], "O28": [11.11, 6.94, 2.8], "O35": [1.35, 3.54, 5.2], "O36": [3.59, 4.62, 8.96], "O38": [3.72, 4.54, 5.97], "O40": [0.07, 2.58, 10.93], "O44": [1.56, 6.02, 5.97], "O47": [1.09, 2.75, 8.52], "O49": [5.56, 0.11, 7.88], "O53": [2.6, 5.2, 3.66], "O57": [0.3, 9.25, 2.3], "O59": [3.33, 5.01, 1.27], "O65": [5.34, 4.4, -0.2], "O69": [2.31, 6.71, 10.1], "Si72": [0.43, 1.76, 9.57], "Si74": [3.05, 6.09, 2.43], "Si76": [2.38, 4.82, 5.19], "Si91": [0.4, 7.65, 1.99], "Te110": [2.8, 3.38, 7.63]}}], "notes_on_the_results": {"warnings": ["HSE06 often shares a hole between two O in silica, as at five of our six sites of Al there, where spin resonance finds it on one."]}}